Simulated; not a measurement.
{"formula": "Rb6BiSb", "space_group": "P-6m2", "property": "refractive index and optical absorption", "method": {"name": "r²SCAN with spin–orbit coupling, by independent particles, with the shift that would give HSE06's gap without the coupling, and without excitons, local fields or phonons", "program": "dft", "known_error": "In our tests it missed 15 measured gaps of compounds of Tl, Pb or Bi by 0.4 eV on average, mostly too low, and eight refractive indices were 4% too high."}, "notes": ["Each transition is smeared by 0.1 eV, which limits how well an onset is placed.", "The remaining notes are on the crystal's structure and ground state.", "The ground state's two gaps alone don't show whether spin–orbit coupling has inverted the bands.", "Without spin–orbit coupling, the gap in r²SCAN+rVV10 of a compound of Pb, Bi or Po can be far wider than the real one, as it is in PbTe and Bi₂Te₃.", "With spin–orbit coupling a gap in r²SCAN+rVV10 is usually too narrow, unless the bands are inverted, so it needn't be nearer the real one than the gap without."], "caution": "Some of these results are doubtful; see the notes after them.", "structure": {"cell": {"a": 6.356, "c": 11.217}, "sites": [["Rb", "1a", 0, 0, 0], ["Rb", "1b", 0, 0, 0.5], ["Rb", "2h", "1/3", "2/3", 0.3355], ["Rb", "2i", "2/3", "1/3", 0.1686], ["Bi", "1c", "1/3", "2/3", 0], ["Sb", "1f", "2/3", "1/3", 0.5]], "relaxed_in": "r²SCAN+rVV10", "starting_structure": "a calculated one from the Open Quantum Materials Database"}, "values": {"refractive_index_at_long_wavelengths": 2.87, "electronic_permittivity": 8.26, "refractive_index_at_589_nm": 2.53, "refractive_index_at_589_nm_by_polarisation": {"across c": 2.42, "along c": 2.76}, "birefringence_at_long_wavelengths": 0.229, "birefringence_at_589_nm": 0.343, "abbe_number": null, "onset_of_direct_absorption_at_1_per_μm_eV": 0.42, "onset_above_band_gap_eV": 0.19, "onset_of_direct_absorption_at_10_per_μm_eV": 1.48, "direct_absorption_at_589_nm_per_μm": 20, "efficiency_of_an_ideal_solar_cell_0.5_μm_thick_by_direct_absorption_percent": 2.2}, "ground_state": {"method": "r²SCAN+rVV10", "program": "dft", "energy_above_hull_meV_per_atom": 4, "magnetic_order": "none"}, "notes_on_the_results": {"notes": ["Every transition is moved up by 0.11 eV, which without the coupling would make the least direct gap 0.58 eV, as in HSE06. The coupling narrows r²SCAN's least direct gap by 0.31 eV, to 0.16 eV, which the shift makes 0.27 eV. It narrows r²SCAN's band gap by 0.22 eV, and the same change turns the 0.45 eV in HSE06 into 0.23 eV.", "The absorption at 589 nm is rough: near that height above the edge, a sum on this k-mesh without the coupling is up to 30% off the converged absorption. The absorption that is given below without the coupling is the converged one.", "Some polarisation reaches 1 per μm at 0.38 eV, and at 0.50 eV all of them do, a spread of 0.11 eV. By axis, it is first reached at 0.50 eV across c and 0.38 eV along c.", "Up to 7 eV, the mean ε₂, smoothed by 0.1 eV, has peaks of 5.6 at 1.7 eV, 6.8 at 2.8 eV and 2.4 at 6.2 eV.", "Light of 589 nm lies above the direct gap, so the index there is the real part of a complex one, which we haven't tested and which can change fast with the wavelength. The mean index doesn't rise from 656 nm to 486, where it is 2.55 and 2.48, so it has no Abbe number.", "Sunlight (AM1.5G) offers 69.0 mA/cm² above the band gap of 0.23 eV, of which a film 500 nm thick on a mirror, with no reflection at its front, absorbs 66.3. With only the radiative loss of a perfect absorber with that gap, a film's efficiency would be 2.2%.", "Without the coupling, by the same functional and shift, absorption would reach 1 per μm at 0.69 eV, which is 0.24 eV above its band gap of 0.45 eV; the spread between polarisations would be 0.20 eV; at 589 nm the absorption would be 25 per μm and the index 2.33; a film's efficiency would be 10.6%.", "The coupling could be strong enough here to have inverted the bands, which this crystal's symmetry wouldn't show. If it has, this isn't an ordinary insulator's spectrum.", "The onsets share the error of HSE06's gap. In our tests on 27 semiconductors to which it gave under 1 eV, HSE06 missed the measured gap by 0.2 eV on average."]}, "run_times": {"this_property": ["r²SCAN single point, 2 runs (8 atoms): 14 s (32 k-points) and 22 s (144 k-points) on 4 vCPUs (Intel Xeon).", "r²SCAN single point with band energies, 2 runs (8 atoms, 75 k-points): 21 s (bands at 18 k-points) and 33 s (bands at 56 k-points) on 4 vCPUs (Intel Xeon).", "HSE06 single point with band energies, 2 runs (8 atoms, 75 k-points): 54 s (bands at 3 k-points) and 57 s (bands at 5 k-points) on 16 vCPUs (Intel Xeon).", "r²SCAN+SOC single point with band energies (8 atoms, 75 k-points, with a search for the band edges over many further k-points): 20 s on 16 vCPUs (Intel Xeon).", "r²SCAN+SOC ground state and band symmetries (8 atoms, 4×4×4 k-mesh): 54 s on 16 vCPUs (Intel Xeon).", "r²SCAN+SOC single point with independent-particle optics (8 atoms, 75 k-points, 4,800-point k-mesh for the optics, 212 bands): 11 min on 16 vCPUs (Intel Xeon).", "r²SCAN single point with independent-particle optics (8 atoms, 75 k-points, 4,800-point k-mesh for the optics, 106 bands): 2.2 min on 16 vCPUs (Intel Xeon).", "r²SCAN single point with independent-particle optics (8 atoms, 144 k-points, 106 bands, k·p interpolation between the k-points): 77 s on 4 vCPUs (Intel Xeon).", "Together these used 4.6 vCPU-hours."]}}